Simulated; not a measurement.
{"material": "amorphous Ge₄₁S₅₉", "family": "selector and phase-change alloys", "design": {"base": "Ge", "second": "S", "second_percent": 59, "third": null, "third_percent": 0, "fourth": null, "fourth_percent": 0}, "nominal_atomic_percent": {"Ge": 41.0, "S": 59.0}, "method": "A learned potential (a NEP) cooled 6 melts of about 100 atoms (starting temperature 1200 K) at 0.7 K/ps, under 0.3 GPa, and another, PET-MAD, annealed them. r²SCAN+rVV10 then relaxed each glass's atoms and volume at 0 K. The melts were cooled under a load, which was chosen to bring six trial glasses near their measured densities. So fast a quench leaves more disorder than a real glass has, and the composition may really crystallise or unmix. VASP then calculated the cells in r²SCAN+rVV10 at one k-point, without spin. A cell counts as relaxed if no force is over 0.15 eV/Å. A learned potential proposes how the ions follow a strain or a field, and directions in which it slides are pinned. That can leave one cell's modulus a fifth too high. The moduli are Voigt's averages, an upper bound. Neighbours are counted within 0.4 Å of the sum of their covalent radii but not across four-membered rings, and their means are over the atoms. The mean bond length averages each kind of bond's median. The formation energy is from the elements' crystals and molecules, whose runs had their own cutoff and k-meshes, with no correction. The electrons' responses are plain r²SCAN's. The spectrum is of independent electrons on a finer mesh, with the empty bands raised by HSE06's shift. Tauc's line is fitted where α is 100,000 to 400,000 per cm. The index is at 1550 nm, from that spectrum alone. The index leaves out the defects' absorption, below the Tauc gap or under 0.25 eV in r²SCAN. A nearly gapless cell's index can be a fifth from the others'.", "check_against_measurements": {"summary": "Against measurements on chalcogenide films and glasses, this method's mean error, and its root-mean-square error in a change, were: density 3% low and 4% (32 cases, and 1 with no value); Young's modulus 14% low and 20% (32 cases); index 7% high and 11% (18 cases); dielectric constant κ 4% high and 24% (8 cases, and 2 with no value); Tauc gap 22% low and 29% (27 cases). Over amorphous materials of all sorts, they were 1% high and 2% for 50 bond lengths, and 1% high and 13% for 53 coordination numbers. Between like materials the Tauc gap did no better than predicting no change. There were too few cases to judge dielectric constant κ. No formation energy or thermal conductivity was compared.", "properties": {"density": {"bar": "met", "least_change_taken_as_resolved": "10%"}, "Young's modulus": {"bar": "missed, with an error in a change of 20%, against a bar of 13% and 44% for predicting no change", "least_change_taken_as_resolved": "22%"}, "refractive index": {"bar": "missed, with an error in a change of 11%, against a bar of 3.5% and 22% for predicting no change", "least_change_taken_as_resolved": "13%"}, "mean bond length": {"bar": "missed, with an error in a change of 2.7% among films, against a bar of 2% and 22% for predicting no change", "least_change_taken_as_resolved": "4%"}, "mean coordination number": {"bar": "missed, with an error in a change of 13% (15% among films), against a bar of 10% and 69% for predicting no change", "least_change_taken_as_resolved": "17%"}}, "failed": {"Tauc gap, between like materials": "an error in a change of 29%, against a bar of 9% and 24% for predicting no change"}}, "remarks": ["Tauc's line is fitted to the cells' mean r²SCAN spectrum of independent electrons, raised by that much, where α is 100,000 to 400,000 cm⁻¹."], "density_g_per_cm3": {"mean": 3.175, "standard_error": 0.043, "cells": 6}, "youngs_modulus_gpa": {"mean": 24.322, "standard_error": 1.634, "cells": 6}, "refractive_index": {"mean": 2.498, "standard_error": 0.038, "cells": 4}, "static_dielectric_constant": {"mean": 11.302, "standard_error": 0.72, "cells": 4}, "tauc_gap_ev": {"mean": 1.755, "standard_error": 0.078, "cells": 4}, "mean_coordination": {"mean": 2.783, "standard_error": 0.015, "cells": 6}, "mean_bond_length_angstrom": {"mean": 2.282, "standard_error": 0.002, "cells": 6}, "formation_energy_ev_per_atom": {"mean": -0.237, "standard_error": 0.004, "cells": 6}, "reuss_lower_bound_on_youngs_modulus_gpa": 21.468, "neighbours": {"Ge": {"Ge": {"number": 0.463, "median_distance_angstrom": 2.573}, "S": {"number": 3.163, "median_distance_angstrom": 2.261}}, "S": {"Ge": {"number": 2.198, "median_distance_angstrom": 2.261}}}, "spectrum": {"note": "Near and below the gap it includes the defect states that so fast a quench leaves.", "photon_energy_ev": [0.8, 1.3, 1.8, 2.3, 2.8, 3.3, 3.8, 4.3, 4.8], "epsilon_2": [0.0, 0.396, 0.357, 1.546, 2.306, 3.306, 4.704, 5.843, 6.885]}, "notes_on_the_results": {"remarks": ["HSE06's highest filled and lowest empty levels at Γ, which may be a defect's, lie 1.95, 1.48, 1.78, 1.09 eV apart in the cells. It puts the six levels on each side of the gap 0.52 eV further apart, on average, than r²SCAN does.", "The cells' own indices are 2.468, 2.538, 2.405, 2.578, and those cells' mean density is 3.203 g/cm³."]}, "run_times": ["melt and quench on a learned NEP in LAMMPS, and an anneal on PET-MAD-S 1.6, 6 runs (100 atoms): 898 to 923 s each on 4 vCPUs (AMD EPYC).", "r²SCAN+rVV10 relaxation in VASP, 6 runs (100 atoms): 330 to 1,461 s each on 16 vCPUs (AMD EPYC, Intel Xeon).", "r²SCAN response to a field in VASP, 4 runs (100 atoms): 911 to 4,341 s each on 16 vCPUs (AMD EPYC, Intel Xeon).", "r²SCAN+rVV10 force constants in VASP, 4 runs (100 atoms): 446 to 691 s each on 16 vCPUs (AMD EPYC, Intel Xeon).", "r²SCAN+rVV10 elastic constants in VASP, 6 runs (100 atoms): 652 to 1,124 s each on 16 vCPUs (AMD EPYC, Intel Xeon).", "HSE06 levels in VASP, 4 runs (100 atoms): 106 to 166 s each on 16 vCPUs (AMD EPYC, Intel Xeon).", "r²SCAN optical spectrum in VASP, 4 runs (100 atoms): 377 to 471 s each on 16 vCPUs (Intel Xeon)."]}